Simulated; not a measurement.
{"formula": "ZrCl", "space_group": "P-3m1", "property": "magnetic ground state among collinear orders", "method": {"name": "r²SCAN+rVV10", "program": "dft", "known_error": "On oxides and halides that come out as metals without a U in our tests, it told rightly whether a magnet has a net moment or is an antiferromagnet in 25 of 44, and gave moments to 32 of 38 that have no magnetic order. Its competing phases and elements may have used any of our builds. Put on one zero, their energies agreed within 0.13 meV per atom in nine of ten, but about one magnetic run in fifty ended in another state."}, "notes": ["The moments are spins alone, and a site's is that within a sphere whose radius is about 0.4 of its atom's shortest bond.", "The polarisation is averaged over about 0.1 eV.", "Without a U, r²SCAN+rVV10 can turn an insulating oxide or halide with moments into a metal.", "r²SCAN+rVV10 can give a metal moments that are too large, or that the real one lacks, and can choose the wrong order."], "caution": "Some of these results are doubtful; see the notes after them.", "structure": {"cell": {"a": 3.334, "c": 9.194}, "sites": [["Zr", "2d", "1/3", "2/3", 0.1363], ["Cl", "2d", "1/3", "2/3", 0.6683]], "relaxed_in": "r²SCAN+rVV10", "starting_structure": "a calculated one from the Materials Project"}, "values": {"magnetic_order": "ferromagnetic", "kind_of_order_is_decided_in_this_method": false, "net_moment_μB_per_formula_unit": 0.14, "magnetisation_T": 0.038, "site_moments_μB": {"Zr": 0.07}, "spin_polarisation_at_fermi_level_percent": 39, "list_of_orders": [{"order": "parallel spins", "energy_meV_per_magnetic_atom": 0}, {"order": "no moments", "energy_meV_per_magnetic_atom": 2.5}]}, "ground_state": {"method": "r²SCAN+rVV10", "program": "dft", "energy_above_hull_meV_per_atom": 74}, "notes_on_the_results": {"notes": ["By their coarse meshes of k-points, the list's energies can be several meV off.", "The crystal lies 74 meV per atom above another structure of this formula, one from the Materials Project in space group R-3m.", "The magnetic order is undecided, since the lowest states are too close to rank with confidence. The values are for one of them.", "No state is clearly lower than this one, of those found from seven collinear starts. The list's distances and energies, per Zr, are from rougher runs with fewer k-points, on the structure relaxed from parallel spins. With the two compared states relaxed and with the full k-points, the best other state lies 2.9 meV per Zr higher. One rougher run, whose opposed spins are slight within the atomic spheres, ended 0.1 meV per Zr below parallel spins, and isn't counted among the other states."]}}